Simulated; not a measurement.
{"formula": "RhPb", "space_group": "P6/mmm", "property": "orbital make-up of the electronic states", "method": {"name": "r²SCAN, with Löwdin's projections of the states", "program": "our DFT code", "known_error": "In our tests on 61 crystals, our DFT code and VASP agreed within 0.05 eV on a centre and 1 point on a share nine times in ten, but another choice of orbitals often changes a share by 10 to 60% of itself, and typically moves a centre by 0.1 eV, or by 0.3 for an early metal's d and 0.7 for a metal's p."}, "notes": ["Our DFT code projects the states on free atoms' orbitals, made orthogonal by Löwdin's method, and our own script averages over energy, so counts and shares are approximate.", "A shell's centre is the mean energy of the middle 80% of its filled states, over all its element's atoms, and its marks are the means around their 10% and 90% points. Its count includes its share of the bonds, so a formally empty shell has one too.", "Energies are from the Fermi level, and states are counted down to −12 eV, or −17 for Pb 6s and Pb 6p. A shell may have gaps between its marks, so its centre is a mean and needn't be a level. Weight in a distant band can pull a mark far out, and the centre too.", "Densities of states are of both spins, and are converged to about 5%, except beside narrow peaks and in dips. Those at the Fermi level are averaged over about 0.1 eV, so beside a steep edge they take in its tail.", "The rest of the states lies in shells that aren't named, such as most elements' outer s, or in no orbital, as between the atoms. Most metals' empty p shells aren't projected on, so their neighbours' counts and shares take in part of that weight.", "These states are calculated without spin–orbit coupling, which would split Pb 6p.", "The remaining notes are on the crystal's structure and ground state.", "A real form can lie above another if it is made at high pressure or temperature. DFT can also misrank two forms, as r²SCAN puts rutile above anatase, and hcp Co above bcc."], "caution": "The crystal's structure or ground state is in some doubt; see the notes after the results.", "values": {"filled_shells": {"Rh 4d": {"electrons_per_atom": 8.4, "centre_eV": -2.36, "lower_mark_eV": -4.3, "upper_mark_eV": -0.8}, "Pb 6s": {"electrons_per_atom": 1.6, "centre_eV": -9.19, "lower_mark_eV": -10.7, "upper_mark_eV": -5.1}, "Pb 6p": {"electrons_per_atom": 2.3, "centre_eV": -3.38, "lower_mark_eV": -6.5, "upper_mark_eV": -0.9}}, "states_at_the_fermi_level_per_eV_per_atom": 0.32, "mean_states_per_eV_per_atom_in_ranges_from_the_fermi_level": {"−1.5 to 0 eV": 1.04, "−0.3 to 0 eV": 0.33, "0 to 0.3 eV": 0.36, "0 to 1.5 eV": 0.55}, "shares_at_the_fermi_level_percent": {"Rh 4d": 47, "Pb 6p": 44, "Pb 6s": 5, "the rest": 4}, "states_at_the_fermi_level_per_eV_per_atom_of_its_element": {"Rh 4d": 0.3, "Pb 6s": 0.031, "Pb 6p": 0.28}}, "structure": {"cell": {"a": 5.705, "c": 4.458}, "sites": [["Rh", "3f", 0.5, 0, 0], ["Pb", "1a", 0, 0, 0], ["Pb", "2d", "1/3", "2/3", 0.5]], "relaxed_in": "r²SCAN", "starting_structure": "a measured one from the Crystallography Open Database"}, "ground_state": {"method": "r²SCAN", "program": "our DFT code", "energy_above_hull_meV_per_atom": 9, "magnetic_order": "none"}, "notes_on_the_results": {"notes": ["Within 1.5 eV of the Fermi level the density of states, per eV and atom and averaged over about 0.1 eV, is highest (2.01) at −1.15 eV. It stays above half of that from −1.53 to −0.68 eV, which reaches beyond those 1.5 eV. Within 1.5 eV of the Fermi level it is lowest (0.32) at the Fermi level.", "The remaining notes are on the crystal's structure and ground state.", "The crystal lies 9 meV per atom above another structure of this formula, one from our own calculations in space group P-62m."]}, "run_times": {"this_property": ["Our DFT code, r²SCAN single point with density of states (6 atoms, 392 k-points, 2,535-point k-mesh for the density of states): 27 s on 4 vCPUs (AMD EPYC)."]}}